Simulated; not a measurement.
{"formula": "KZn(HSO4)(SO4)·2H2O", "space_group": "P1", "property": "effective masses", "method": {"name": "r²SCAN without spin–orbit coupling or phonons, as the bare bands' conductivity masses, averaged over each edge's carriers at 300 K", "program": "The DFT code and BoltzTraP2 26.3.1", "known_error": "We have no test on bands as narrow as its holes', whose masses depend strongly on the functional, and whose real carriers often hop as small polarons, while in our tests the electrons' masses of 12 semiconductors were 8% off HSE06's."}, "notes": ["A carrier's mass is the harmonic mean over directions.", "The distance to the next band is the least at one k-point, among the states within 0.1 eV of the edge.", "A density-of-states mass gives the effective density of states at 300 K, and can lie under the conductivity mass where a band isn't parabolic.", "Values are capped at 50 mₑ. A heavier mass is only rough, and the interpolation's noise can make it far too light.", "Coordinates of k are in the reciprocal axes of the conventional cell.", "The remaining notes are on the crystal's structure and ground state.", "The gap in r²SCAN is typically 20 to 30% too narrow, by our tests."], "values": {"electron_mass_mₑ": 0.54, "electron_masses_by_direction_mₑ": {"at 16° from [1−10]": 0.52, "at 12° from [11−1]": 0.54, "at 31° from the normal to the bc plane": 0.56}, "electron_density_of_states_mass_mₑ": 0.53, "effective_density_of_conduction_states_at_300_K_per_cm3": 9.7e+18, "conduction_bottom_at": "Γ", "distance_to_the_next_conduction_band_eV": 2.36, "hole_mass_mₑ": 14, "hole_masses_by_direction_mₑ": {"at 2° from a": 7.2, "at 17° from [011]": 18, "at 10° from [01−1]": "over 50"}, "hole_density_of_states_mass_mₑ": 12, "effective_density_of_valence_states_at_300_K_per_cm3": 1.1e+21, "valence_top_at": "zone-boundary point k = (0.5, 0, 0)", "distance_to_the_next_valence_band_eV": 0.1}, "structure": {"cell": {"a": 4.555, "b": 5.8, "c": 8.163, "alpha": 103.12, "beta": 98.85, "gamma": 95.93}, "sites": [["K", "1a", 0.017, 0.0041, -0.0001], ["Zn", "1a", 0.0077, 0.0055, 0.5097], ["H", "1a", 0.062, 0.6601, 0.6728], ["H", "1a", 0.3843, 0.7259, 0.6344], ["H", "1a", 0.4989, 0.5302, 0.0179], ["H", "1a", 0.619, 0.2652, 0.3902], ["H", "1a", 0.9276, 0.3368, 0.3392], ["S", "1a", 0.3915, 0.6815, 0.2663], ["S", "1a", 0.6091, 0.3158, 0.7465], ["O", "1a", 0.2005, 0.7886, 0.6537], ["O", "1a", 0.2157, 0.8799, 0.2995], ["O", "1a", 0.2163, 0.4465, 0.2349], ["O", "1a", 0.3573, 0.2842, 0.6], ["O", "1a", 0.4996, 0.7006, 0.0978], ["O", "1a", 0.4944, 0.2997, 0.9054], ["O", "1a", 0.6548, 0.7125, 0.402], ["O", "1a", 0.7862, 0.5517, 0.7728], ["O", "1a", 0.7915, 0.1189, 0.7094], ["O", "1a", 0.7955, 0.2034, 0.3554]], "relaxed_in": "r²SCAN", "starting_structure": "a calculated one from the Materials Project"}, "ground_state": {"method": "r²SCAN", "program": "dft", "energy_above_hull_meV_per_atom": 3, "magnetic_order": "none"}, "notes_on_the_results": {"notes": ["Holes, whose edge lies at the zone-boundary point k = (0.5, 0, 0): 7.24 mₑ at 2° from a, 18.1 at 17° from [011] and 55 at 10° from [01−1], with a harmonic mean of 14.2. Their density-of-states mass, with all bands and valleys, is 12.4 mₑ. At the edge's own wavevector, the next band lies 0.14 eV lower. Among the states within 0.1 eV of the edge, that vertical distance falls to about 0.10 eV."]}, "run_times": {"this_property": ["r²SCAN single point with band energies, 5 runs (19 atoms, 60 k-points): from 7 s (bands at 220 k-points) to 11 s (bands at 320 k-points) on 16 vCPUs (AMD EPYC), summing to 45 s.", "BoltzTraP2, band interpolation and Boltzmann transport (19 atoms, 5 bands, 610 irreducible k-points): 10 s on 4 vCPUs (Intel Xeon).", "Together these used 13 vCPU-minutes."]}}